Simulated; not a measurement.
{"material": "amorphous MgAl₂O₄", "defect": "Rh in place of Mg", "method": "These results are calculated by density functional theory, in the hybrid HSE06 unless a key names another functional. The film is modelled by 6 periodic cells, with no surface, which were chosen from 8 for a low energy and a wide gap. First the learned potential PET-MAD-S 1.6 quenched them from the melt at about 60 K/ps, with springs to keep hot anions from pairing. r²SCAN then aged each by keeping whichever of over 100 local disturbances lowered it, and r²SCAN+rVV10 relaxed it to zero stress. Plain r²SCAN then relaxed its atoms once more. Each site is a random Mg atom of a cell. The film only relaxes about the defect, and isn't melted or annealed with it, so an impurity that was there during growth may be bonded otherwise. Our plane-wave PAW DFT code relaxed each charge at fixed volume and spin, first in r²SCAN (500 eV) from distorted starts and from the neighbouring charges' structures, and then in HSE06 (450 eV) from the best of those, at the k-point (¼, ¼, ¼), with Γ too for the band edges. Spin–orbit coupling and zero-point motion are left out. Charged cells have Kumagai and Oba's correction, and vertical levels that of Gake et al., both in our own code, with the film's dielectric constants from perturbation theory in r²SCAN, at Γ in one to three of its cells.", "known_error": "In our tests, mostly on vacancies, H and main-group guests in oxides and nitrides, a site's thermodynamic level in HSE06 moved by 0.05 eV in VASP at the same structures (root mean square), by 0.2 in a cell four times as large, and by 0.2 with 60% more starts, which moved a mean of six sites by 0.1. Most hardly moved, and a few by 1 eV or more. Those starts moved HSE06's vertical levels by 0.4 eV, and formation energies in both HSE06 and r²SCAN by 0.2, apart from two sites in Si₃N₄. Where we compared them, HSE06's gaps of such cells lay from about 1.5 eV under measured ones (SiO₂ and AlN) to about 1 over (Nb₂O₅), so whether a level near an edge is in a real film's gap isn't settled.", "check_against_measurements": "In HSE06, eleven vertical levels in amorphous oxides were 0.9 eV from measured absorption, photoemission and detrapping energies (root mean square), which misses our bar of 0.6, though an absorption also has the attraction that these leave out. The error in a change was 1.2 eV, against 2.1 for predicting none. HSE06's thermodynamic levels in two silicate glasses failed against redox potentials in melts: under 80% of pairs were in order, and changes were worse than predicting none. A melt compensates each charge and these cells don't, and the errors follow the defect's charge, by about 1 eV for each unit.", "definitions": "A level is the Fermi level at which two relaxed charges are equal in energy, whatever barrier lies between them. A vertical level keeps the atoms of its first charge, and has no attraction between electron and hole. Each method's edges are its own highest filled and lowest empty levels of the same cell with nothing added. They can be tail states, and they and the film's own traps can lie on the miscoordinated atoms that a fast quench leaves. U is the level at which a charge gains an electron less that at which it loses one. It is given only at sites where every carrier is on or beside the defect, and the spin on the Rh changes in both steps with no bond between anions made or broken, so its mean needn't be the difference of the mean levels. A carrier counts as spread if under about half of it lies in a sphere of 15 atoms' volume. So small a cell can't hold a shallow, hydrogen-like state. A state with no unpaired electron is spin-restricted. Each method has its own state of each charge, which is the lowest that it found, except that one with a spread carrier has to be 0.7 eV lower to count, and one with a carrier trapped elsewhere 0.5 eV. Charges that weren't tried can be lower, as the film itself can trap further carriers. A bond is any contact within 0.45 Å of the covalent radii's sum that no third atom bridges at over 80°. Formation energies have the Fermi level at the method's own valence edge, and exchange atoms with fcc Rh and hcp Mg. They leave out what the glass itself gained, where undoing the defect shows a gain. If the Rh held all the change, its formal valence would be the charge plus 2. An atom's spin or share is that in its Voronoi cell.", "charges_tried": ["+2", "+1", "0", "−1"], "site": "3 of 6", "place_angstrom": [3.81, 6.49, 5.07], "bonds_of_the_Mg_that_was_there_in_r2scan": "O at 1.94, O at 1.96, O at 2.06, O at 2.07, O at 2.27 Å", "the_host_cells_atoms_by_number_of_bonds_in_r2scan": {"Al": {"4": 21, "5": 7, "6": 2}, "Mg": {"4": 1, "5": 12, "6": 2}, "O": {"2": 1, "3": 33, "4": 24, "5": 2}}, "structure_before_relaxing_made_from_the_r2scan_host": {"lattice_angstrom": [[10.257, -0.256, -0.118], [-0.259, 10.876, 0.151], [-0.118, 0.155, 10.275]], "positions_angstrom": {"Al1": [0.08, 9.85, 8.34], "Al2": [6.68, 8.64, 2.42], "Al3": [3.93, 1.21, 4.32], "Al4": [9.48, 2.02, 6.4], "Al5": [6.28, 7.71, 5.24], "Al6": [9.36, 8.42, 5.81], "Al7": [4.27, 3.64, 5.58], "Al8": [3.64, 8.59, 7.14], "Al9": [1.14, 7.04, 7.9], "Al10": [1.78, 1.08, 2.44], "Al11": [5.8, 4.53, 0.41], "Al12": [5.27, 0.43, 6.73], "Al13": [1.16, 3.9, 8.46], "Al14": [3.77, 10.62, 1.13], "Al15": [3.07, 3.81, 2.87], "Al16": [6.64, 5.72, 3.09], "Al17": [9.56, 0.28, 4.12], "Al18": [2.87, 5.58, 10.23], "Al19": [6.79, 10.56, 4.98], "Al20": [8.69, 4.76, 9.25], "Al21": [5.14, 2.03, 1.68], "Al22": [5.71, 8.4, 9.66], "Al23": [9.44, 7.4, 2.66], "Al24": [7.99, 2.78, 1.18], "Al25": [7.28, 2.84, 4.12], "Al26": [9.57, 4.56, 3.01], "Al27": [2.18, 1.19, 9.65], "Al28": [8.18, 6.97, 7.84], "Al29": [7.14, -0.04, 0.46], "Al30": [7.73, 10.25, 8.13], "Mg31": [1.93, 0.37, 6.34], "Mg32": [3.72, 7.47, 2.18], "Mg33": [9.62, 1.3, 9.29], "Mg34": [0.47, 7.15, 0.47], "Mg35": [9.17, 4.87, 5.99], "Mg36": [2.66, 8.81, 10.04], "Mg37": [5.04, 6.29, 7.92], "Mg38": [1.63, 9.12, 3.28], "Mg39": [6.68, 3.42, 6.85], "Mg40": [9.62, 10.1, 1.17], "Mg41": [0.87, 3.24, 1.13], "Mg42": [4.36, 3.18, 8.61], "Mg43": [1.13, 6.76, 5.01], "Mg44": [1.37, 3.26, 5.03], "O45": [3.25, 1.27, 1.29], "O46": [4.48, 5.37, 9.58], "O47": [2.63, 7.43, 3.85], "O48": [1.04, 8.44, 9.01], "O49": [4.62, 4.54, 7.04], "O50": [3.19, 4.61, 4.5], "O51": [8.31, 3.09, 5.68], "O52": [8.67, 1.04, 7.57], "O53": [1.17, 0.63, 8.26], "O54": [7.57, 4.23, 0.18], "O55": [0.3, 1.49, 5.36], "O56": [2.46, 2.87, 9.02], "O57": [6.73, 2.59, 2.36], "O58": [9.47, 3.14, 2.0], "O59": [7.78, 7.21, 5.97], "O60": [6.44, 10.02, 9.43], "O61": [7.67, 7.18, 2.67], "O62": [0.44, 3.57, 6.93], "O63": [4.27, 2.52, 3.14], "O64": [5.5, 8.2, 1.16], "O65": [8.5, 9.8, 5.03], "O66": [2.54, 6.92, 0.66], "O67": [5.88, 3.38, 5.03], "O68": [8.71, 8.76, 7.62], "O69": [2.98, 9.26, 1.77], "O70": [1.73, 5.55, 8.79], "O71": [5.24, 2.89, 0.17], "O72": [3.17, 2.18, 5.63], "O73": [6.64, 7.19, 8.77], "O74": [5.64, 0.32, 1.32], "O75": [7.9, 4.92, 7.66], "O76": [9.32, 6.39, 9.23], "O77": [0.14, 8.65, 1.71], "O78": [5.43, 0.59, 4.91], "O79": [5.48, 1.95, 7.55], "O80": [5.45, 5.27, 1.91], "O81": [2.43, 11.02, 3.89], "O82": [-0.14, 8.08, 4.34], "O83": [3.36, -0.14, 9.6], "O84": [0.92, 1.26, 0.61], "O85": [2.45, 7.29, 6.71], "O86": [10.0, 3.5, 9.45], "O87": [0.29, 0.18, 2.87], "O88": [7.74, 9.83, 1.75], "O89": [5.58, 6.46, 4.23], "O90": [3.52, 10.31, 6.87], "O91": [0.55, 9.61, 6.58], "O92": [10.09, 6.56, 6.64], "O93": [2.58, 4.32, 1.26], "O94": [8.13, 1.36, 0.19], "O95": [7.96, 1.1, 4.1], "O96": [-0.27, 6.12, 2.09], "O97": [4.14, 8.21, 8.82], "O98": [6.49, 10.28, 6.78], "O99": [9.13, 10.2, 9.5], "O100": [7.89, 4.6, 3.61], "O101": [4.93, 7.65, 6.36], "O102": [0.27, 4.95, 4.59], "O103": [1.63, 2.76, 3.06], "O104": [6.18, 9.08, 4.08], "Rh105": [3.81, 6.49, 5.07]}}, "gap_in_hse06_ev": 5.14, "gap_in_r2scan_ev": 4.09, "levels": [{"charges": "+2/+1", "above_valence_edge_in_hse06_ev": 0.95, "below_conduction_edge_in_hse06_ev": 4.19, "above_valence_edge_in_r2scan_ev": 0.4}, {"charges": "+1/0", "above_valence_edge_in_hse06_ev": 2.64, "below_conduction_edge_in_hse06_ev": 2.5, "above_valence_edge_in_r2scan_ev": 1.91}, {"charges": "0/−1", "above_valence_edge_in_hse06_ev": 3.57, "below_conduction_edge_in_hse06_ev": 1.57, "above_valence_edge_in_r2scan_ev": 2.72}], "vertical_levels": [{"from_charge": "+2", "to_charge": "+1", "above_valence_edge_in_hse06_ev": 2.15, "below_conduction_edge_in_hse06_ev": 2.98}, {"from_charge": "+1", "to_charge": "+2", "above_valence_edge_in_hse06_ev": -0.5, "below_conduction_edge_in_hse06_ev": 5.64, "notes_on_hse06": ["Here it lies within the valence band."]}, {"from_charge": "+1", "to_charge": "0", "above_valence_edge_in_hse06_ev": 4.49, "below_conduction_edge_in_hse06_ev": 0.65}, {"from_charge": "0", "to_charge": "+1", "above_valence_edge_in_hse06_ev": 0.91, "below_conduction_edge_in_hse06_ev": 4.23}, {"from_charge": "0", "to_charge": "−1", "above_valence_edge_in_hse06_ev": 5.6, "below_conduction_edge_in_hse06_ev": -0.46, "notes_on_hse06": ["Here it lies within the conduction band."]}, {"from_charge": "−1", "to_charge": "0", "above_valence_edge_in_hse06_ev": 1.36, "below_conduction_edge_in_hse06_ev": 3.78}], "u_by_charge_in_hse06_ev": {"+1": 1.7, "0": 0.93}, "states_in_hse06": [{"charge": "+2", "unpaired_electrons": 1, "carriers": "on or beside the defect", "lowest_of_the_charges_tried_at_fermi_levels": "below 0.95 eV", "formation_energy_in_r2scan_ev": 3.74, "correction_included_in_hse06_ev": 1.03, "bonds_of_the_added_Rh": "O at 1.93, O at 1.96, O at 1.97, O at 1.98, O at 2.04, O at 2.17 Å", "atoms_with_most_spin": [{"atom": "Rh105", "spin": 0.58}, {"atom": "O47", "spin": 0.22, "from_the_added_atom_angstrom": 1.9, "bonds": "Rh at 1.93, Mg at 2.10, Mg at 2.14, Mg at 2.16 Å"}, {"atom": "O49", "spin": 0.13, "from_the_added_atom_angstrom": 2.0, "bonds": "Al at 1.86, Rh at 1.96, Mg at 2.00 Å"}], "unpaired_electrons_tried_in_either_method": [1, 3, 5], "starts": {"HSE06": 1, "r²SCAN": 19}, "largest_force_ev_per_angstrom": 0.05, "relaxed_positions_of_atoms_that_moved_over_0.15_angstrom": {"Al3": [3.77, 1.22, 4.16], "Al7": [4.33, 3.66, 5.3], "Al10": [1.68, 1.03, 2.59], "Al12": [5.15, 0.51, 6.65], "Al14": [3.84, 10.56, 1.39], "Al21": [5.23, 2.01, 1.94], "Al27": [2.1, 1.11, 9.52], "Mg31": [1.86, 0.27, 6.13], "Mg35": [8.97, 5.0, 5.86], "Mg39": [6.92, 3.12, 6.96], "Mg42": [4.37, 2.95, 8.88], "O45": [3.52, 1.05, 2.16], "O46": [4.5, 5.16, 9.46], "O47": [2.81, 7.41, 3.99], "O49": [4.38, 5.03, 6.56], "O50": [3.1, 4.75, 4.38], "O62": [0.56, 3.48, 6.94], "O63": [4.4, 2.86, 3.33], "O67": [6.03, 3.39, 5.23], "O69": [3.02, 9.17, 1.94], "O71": [5.18, 2.84, 0.41], "O78": [5.28, 0.59, 4.82], "O80": [5.47, 5.42, 1.83], "O81": [2.13, 10.96, 4.24], "O83": [3.35, -0.04, 9.89], "O84": [1.15, 1.21, 0.68], "O87": [0.14, 0.24, 2.83], "Rh105": [3.83, 6.43, 5.29]}}, {"charge": "+1", "unpaired_electrons": 0, "carriers": "on or beside the defect", "lowest_of_the_charges_tried_at_fermi_levels": "above 0.95 eV and below 2.64 eV", "formation_energy_in_r2scan_ev": 4.13, "correction_included_in_hse06_ev": 0.36, "bonds_of_the_added_Rh": "O at 2.00, O at 2.02, O at 2.02, O at 2.10, O at 2.16, O at 2.17 Å", "unpaired_electrons_tried_in_either_method": [0, 2, 4], "starts": {"HSE06": 1, "r²SCAN": 14}, "largest_force_ev_per_angstrom": 0.02, "relaxed_positions_of_atoms_that_moved_over_0.15_angstrom": {"O47": [2.79, 7.46, 3.98], "O49": [4.52, 4.91, 6.76], "O79": [5.43, 2.08, 7.52], "Rh105": [3.83, 6.38, 5.35]}}, {"charge": "0", "unpaired_electrons": 1, "carriers": "on or beside the defect", "lowest_of_the_charges_tried_at_fermi_levels": "above 2.64 eV and below 3.57 eV", "formation_energy_in_r2scan_ev": 6.04, "bonds_of_the_added_Rh": "O at 2.06, O at 2.07, O at 2.10, O at 2.25, O at 2.29, O at 2.50 Å", "atoms_with_most_spin": [{"atom": "Rh105", "spin": 0.8}], "other_minima": [{"uncorrected_energy_over_this_in_hse06_ev": 0.07, "unpaired_electrons": 1}, {"uncorrected_energy_over_this_in_hse06_ev": 0.59, "unpaired_electrons": 3}], "unpaired_electrons_tried_in_either_method": [1, 3], "starts": {"HSE06": 3, "r²SCAN": 16}, "largest_force_ev_per_angstrom": 0.021, "relaxed_positions_of_atoms_that_moved_over_0.15_angstrom": {"Al9": [0.94, 7.03, 8.07], "Mg32": [3.91, 7.33, 2.32], "Mg38": [1.78, 9.04, 3.31], "Mg43": [1.2, 6.79, 5.15], "O47": [2.74, 7.35, 3.98], "O48": [1.0, 8.46, 9.15], "O49": [4.5, 4.69, 6.87], "O50": [3.1, 4.45, 4.42], "O69": [3.14, 9.14, 1.85], "O79": [5.41, 2.06, 7.47], "O85": [2.27, 7.4, 6.92], "O89": [5.55, 6.62, 3.99], "Rh105": [3.76, 6.17, 5.35]}}, {"charge": "−1", "unpaired_electrons": 0, "carriers": "on or beside the defect", "lowest_of_the_charges_tried_at_fermi_levels": "above 3.57 eV", "formation_energy_in_r2scan_ev": 8.76, "correction_included_in_hse06_ev": 0.04, "bonds_of_the_added_Rh": "O at 2.02, O at 2.03, O at 2.08, O at 2.16, Al at 2.33, O at 2.47 Å", "other_minima": [{"uncorrected_energy_over_this_in_hse06_ev": 0.17, "unpaired_electrons": 2}], "unpaired_electrons_tried_in_either_method": [0, 2, 4], "starts": {"HSE06": 3, "r²SCAN": 18}, "largest_force_ev_per_angstrom": 0.039, "relaxed_positions_of_atoms_that_moved_over_0.15_angstrom": {"Al3": [4.3, 1.93, 4.7], "Al7": [4.49, 4.22, 5.95], "Al10": [2.08, 1.22, 3.01], "Al12": [5.36, 0.25, 6.73], "Al14": [3.65, 10.75, 1.12], "Al15": [2.97, 4.03, 2.81], "Al21": [5.03, 2.08, 1.78], "Al27": [1.96, 1.18, 9.37], "Mg31": [2.03, 0.18, 6.13], "Mg32": [3.68, 7.63, 2.17], "Mg33": [9.45, 1.39, 9.25], "Mg37": [5.23, 6.19, 7.96], "Mg38": [1.42, 9.1, 3.1], "Mg39": [6.77, 3.16, 7.05], "Mg41": [0.86, 3.08, 1.15], "Mg42": [4.39, 2.81, 8.66], "Mg43": [1.34, 6.52, 4.45], "Mg44": [1.47, 3.44, 5.11], "O45": [3.25, 1.28, 1.68], "O46": [4.46, 5.62, 9.67], "O47": [2.62, 7.76, 3.75], "O49": [5.19, 4.28, 7.55], "O50": [2.77, 5.06, 4.2], "O53": [1.17, 0.57, 7.96], "O63": [4.26, 2.89, 3.17], "O65": [8.59, 9.74, 4.93], "O67": [5.78, 3.27, 5.14], "O69": [2.86, 9.37, 1.69], "O71": [5.11, 2.93, 0.25], "O72": [3.3, 2.91, 5.85], "O77": [-0.01, 8.64, 1.69], "O78": [5.58, 0.71, 4.99], "O79": [5.59, 1.64, 7.7], "O81": [2.69, 11.62, 4.57], "O82": [-0.15, 7.89, 4.3], "O83": [3.26, 0.05, 9.6], "O84": [0.83, 1.24, 0.36], "O87": [0.64, 0.12, 2.96], "O91": [0.6, 9.49, 6.46], "O92": [9.98, 6.59, 6.79], "O93": [2.47, 4.33, 1.15], "O98": [6.57, 10.12, 6.72], "O102": [0.13, 4.91, 4.62], "O103": [1.58, 2.9, 3.11], "Rh105": [3.9, 6.38, 5.35]}}]}